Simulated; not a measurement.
{"formula": "Sc8O3N5", "space_group": "R-3m", "property": "optical response and colour of a metal", "method": {"name": "r²SCAN", "program": "dft", "known_error": "In our tests on 21 metals, its reflectance near 633 nm missed the measured one by 4 percentage points in the median, but by 19 to 28 in copper, TiN and AuAl₂, and in an earlier test by 38 in VN."}, "notes": ["The spectrum is that of independent particles, without local fields or spin–orbit coupling. The free electrons' damping isn't calculated, but taken as 0.1 eV. The transitions between bands are smeared by 0.1 eV, and their lifetimes, which would smooth peaks and dips, are left out.", "A reflectance is a flat surface's at normal incidence, and the colour is that of its mirror reflection in daylight. They and ε are means over polarisations. The film is free-standing and has that mean ε, and the sunlight is AM1.5G. The sphere is far smaller than the wavelength, and a value for a range is a mean over photon energy. The dip is the lowest clear local minimum from 390 to 750 nm, and its place is only rough.", "The lowest plasmon is taken as the first energy at which ε₁ rises through zero with an ε₂ under 2, or under 5 if that zero is sharp. The strongest peak of energy loss can lie far higher."], "structure": {"cell": {"a": 6.325, "c": 15.513}, "sites": [["Sc", "6c", 0, 0, 0.2536], ["Sc", "18h", 0.1644, 0.8356, 0.5856], ["O", "9d", 0.5, 0, 0.5], ["N", "3a", 0, 0, 0], ["N", "3b", 0, 0, 0.5], ["N", "9e", 0.5, 0, 0]], "relaxed_in": "r²SCAN", "starting_structure": "a guess, made by putting other elements into another crystal's structure, and relaxing or resizing it with learned potentials"}, "values": {"unscreened_plasma_energy_of_free_electrons_eV": 5.38, "least_unscreened_plasma_energy_over_polarisations_eV": 5.22, "polarisation_of_plasmon_and_onset": "none, as they are those of the mean ε", "lowest_plasmon_eV": 2.26, "interband_onset_eV": null, "width_of_clear_window_above_plasmon_eV": 1.05, "reflectance_percent": {"450 nm": 6, "550 nm": 20, "633 nm": 68, "650 nm": 71}, "permittivity_at_633_nm": {"ε1": -2.1, "ε2": 1.0}, "dip_in_reflectance": {"wavelength_nm": 500, "reflectance_percent": 2}, "interband_ε2": {"0.5 eV": 3.5, "0.75 eV": 1.2, "1 eV": 0.75, "1.25 eV": 0.92, "1.5 eV": 0.94, "2 eV": 0.59, "3 eV": 0.33, "5 eV": 3.3}, "plasmonic_quality_−ε1/ε2_at_633_nm": 2.1, "colour_CIELAB": {"L*": 61, "a*": 43, "b*": 55, "C*": 70}, "sunlight_absorbed_by_an_opaque_piece_percent": 38, "daylight_through_a_10_nm_film_percent": 92, "width_of_hyperbolic_range_eV": 0.0, "absorption_of_a_small_sphere_in_water_um2_per_um3": {"400 to 700 nm": 29, "700 to 1350 nm": 19}, "mean_interband_ε2_from_800_to_2500_nm": 1.2}, "ground_state": {"method": "r²SCAN", "program": "dft", "energy_above_hull_meV_per_atom": 0, "magnetic_order": "none"}, "notes_on_the_results": {"notes": ["The free electrons' plasma energy is 5.38 eV (5.5 across c and 5.2 along c). With the transitions between bands, the lowest plasmon lies at 2.26 eV, where the mean ε₁ rises through zero and ε₂, with the free electrons' part, is 0.68. By axis, the lowest plasmons are: 2.27 eV across c and 2.24 eV along c.", "Up to 8 eV, the mean ε₂ of the transitions between bands has local peaks of 0.98 at 1.4 eV and 4.3 at 4.4 eV. It is already over 1 at 0.3 eV, the lowest energy that is looked at, so no onset is given. But it falls under 1 higher up. Counting only energies below 5 eV, it stays there longest from 0.81 eV, and that stretch ends at 3.31 eV. It stays under 1 from the plasmon up to 3.31 eV, which is a clear window of 1.05 eV.", "At 633 nm, by axis, ε is −2.3 + 0.76i across c and −1.9 + 1.5i along c. Depending on the polarisation, it reflects 74% across c and 54% along c, a contrast of 21 points by the unrounded values.", "Between 0.5 and 5 eV, a small sphere of it in water absorbs with its most prominent peak at 1.83 eV, where its cross-section for each volume is 179 μm² per μm³ and ε is −3.5 + 0.89i for the polarisation that absorbs most. The sphere's plasmon needs ε₁ near −3.5 and a small ε₂."]}, "run_times": {"this_property": ["r²SCAN single point with independent-particle optics (16 atoms, 7×7×7 k-mesh, 99 empty bands, k·p interpolation between the k-points): 47 min on 4 vCPUs (AMD EPYC)."]}}